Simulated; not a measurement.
{"formula": "Gd2Si2O7", "space_group": "P2_1/c", "property": "surface energy and band edges", "of": {"face": "(0 1 0)", "termination": "O (out of GdO), with half a plane of O at 0.64 Å, half a plane of O at 0.78 Å, Si at 1.23 Å, O at 1.32 Å, Gd (out of GdO) at 1.44 Å and GdSiO at 1.88 Å beneath it as cut"}, "method": {"name": "r²SCAN on a slab, with HSE06 for the band edges that are marked so", "program": "dft", "known_error": "Magnets with a gap are untested, and on ten faces of other crystals ionisation energies were on average 0.8 eV too low in r²SCAN and 0.4 eV off in HSE06, and up to 1.7 and 1.1 too low."}, "notes": ["The slab was started in the crystal's magnetic order, and no other was tried at the face.", "The band edges are the crystal's own, and leave out the face's states in the gap.", "The moments are sizes, for each element's outermost atoms, however deep those lie. Each is within a sphere whose radius is about 0.4 of its atom's shortest bond, so a change in that bond at the face changes the value by that alone.", "The cut isn't flat, but goes round some atoms.", "The cut breaks 17.9 Gd–O (2.28 to 2.84 Å) bonds per nm², for the two new faces together.", "The slab's atoms weren't shaken in DFT, so any distortion that orders the orbitals at the face may have been missed. In our tests with a U on six faces whose ions have a choice of orbitals, shaking lowered two surface energies, by 12 and 23%.", "The slab is bare and stoichiometric. A learned potential (PET-OMat, with Tb for Gd) chose its cut and starting positions, from which r²SCAN relaxed it, with its middle held. A reconstruction may have been missed.", "The remaining notes are on the crystal's structure and ground state.", "The measured crystal that matches it was made under high pressure, and may be only metastable at normal pressure.", "A real form can lie above another if it is made at high pressure or temperature. DFT can also misrank two forms, as r²SCAN puts rutile above anatase, and hcp Co above bcc.", "The gap in r²SCAN is typically 20 to 30% too narrow, by our tests.", "r²SCAN can choose the wrong magnetic order, or give one to a crystal that really has none."], "caution": "Some of these results are doubtful; see the notes after them.", "values": {"surface_energy_J_per_m2": 0.92, "ionisation_energy_eV": 7.88, "electron_affinity_eV": 3.37, "ionisation_energy_hse06_eV": 8.7, "electron_affinity_hse06_eV": 2.27, "gap_at_face_eV": 3.86, "filled_surface_states_above_valence_top_eV": 0.35, "empty_surface_states_below_conduction_bottom_eV": 0.3, "tensile_surface_stress_averaged_over_directions_N_per_m": 1.7, "outer_atoms_move_out_from_slab_middle_A": {"O": -1.46}, "moment_within_spheres_of_topmost_atoms_μB": {"Gd": 6.83}, "their_moment_within_spheres_in_the_crystal_μB": {"Gd": 6.86}}, "structure": {"cell": {"a": 6.561, "b": 6.658, "c": 12.551, "beta": 107.79}, "sites": [["Gd", "4e", 0.0284, 0.1084, 0.3624], ["Gd", "4e", 0.3483, 0.1783, 0.1545], ["Si", "4e", 0.2098, 0.5766, 0.3894], ["Si", "4e", 0.3967, 0.674, 0.085], ["O", "4e", 0.0033, 0.7217, 0.3328], ["O", "4e", 0.1619, 0.108, 0.9601], ["O", "4e", 0.2241, 0.0113, 0.5487], ["O", "4e", 0.2901, 0.6685, 0.6505], ["O", "4e", 0.2972, 0.5092, 0.2873], ["O", "4e", 0.3742, 0.0901, 0.341], ["O", "4e", 0.4074, 0.7167, 0.4683]], "relaxed_in": "r²SCAN", "starting_structure": "a measured one from the Crystallography Open Database", "slab": {"atoms": 132, "thickness_A": 20.0, "surface_cell": {"a": 6.56, "b": 12.26, "gamma": 102.9}}}, "ground_state": {"method": "r²SCAN", "program": "dft", "energy_above_hull_meV_per_atom": 12, "magnetic_order": "ferrimagnetic", "kind_of_order_is_decided_in_this_method": false}, "notes_on_the_results": {"notes": ["Relaxing moves O atoms by up to 2.1 Å, so the values are of a face that has rearranged, and may no longer end as it was cut.", "The remaining notes are on the crystal's structure and ground state.", "The crystal lies 12 meV per atom above another structure of this formula, a measured one (COD 8103805) in space group P-1.", "The magnetic order is undecided, since the lowest states are too close to rank with confidence. Its opposed Gd moments are equal, as in an antiferromagnet, and it counts as ferrimagnetic only because no symmetry relates their sites."]}, "run_times": {"this_property": ["The learned potential PET-OMat, first guess at the structure, which DFT may not use (44 atoms): 16 s on 4 vCPUs (AMD EPYC).", "The learned potential PET-OMat, screening and relaxations of candidate slabs, 4 runs: from 2.8 min (at most 96 atoms, 1 face) to 14 min (at most 200 atoms, 8 faces) on 16 vCPUs (AMD EPYC), summing to 32 min.", "r²SCAN relaxation in a fixed cell (88 atoms, 6 k-points, spin-polarised, cell with vacuum, 9 steps): 1.8 min on 16 vCPUs (AMD EPYC).", "r²SCAN relaxation in a fixed cell (44 atoms, 9 k-points, spin-polarised, cell with vacuum, 5 steps): 3.0 min on 4 vCPUs (Intel Xeon Platinum 8259CL).", "r²SCAN relaxation in a fixed cell (88 atoms, 6 k-points, spin-polarised, cell with vacuum, 8 steps): 8 s on one H100 GPU.", "r²SCAN single point, 3 runs (spin-polarised): from 26 s (44 atoms, 32 k-points) to 97 s (88 atoms, 8 k-points, cell with vacuum) on 16 vCPUs, summing to 2.5 min.", "r²SCAN single point (44 atoms, 32 k-points, spin-polarised): 2.8 min on 4 vCPUs (Intel Xeon Platinum 8259CL).", "r²SCAN single point, 2 runs (spin-polarised, cell with vacuum): 4 s (44 atoms, 16 k-points) and 6 s (88 atoms, 8 k-points) on one H100 GPU.", "r²SCAN relaxation in a fixed cell, 3 runs (spin-polarised, cell with vacuum): from 1.8 min (88 atoms, 9 k-points, 7 steps) to 3.2 min (132 atoms, 6 k-points, 7 steps) on 16 vCPUs (AMD EPYC), summing to 8.1 min.", "r²SCAN single point, 6 runs (spin-polarised, cell with vacuum): from 18 s (44 atoms, 4 k-points) to 3.1 min (132 atoms, 8 k-points) on 16 vCPUs (AMD EPYC), summing to 9.0 min.", "r²SCAN single point with band energies, 5 runs (spin-polarised): from 10 s (44 atoms, 18 k-points, bands at 1 k-point) to 5.1 min (132 atoms, 8 k-points, bands at 17 k-points, cell with vacuum) on 16 vCPUs (AMD EPYC), summing to 13 min.", "HSE06 single point with band energies (44 atoms, 12 k-points, bands at 1 k-point, spin-polarised): 67 s on 16 vCPUs (AMD EPYC).", "HSE06 single point, 3 runs (spin-polarised, cell with vacuum): from 68 s (44 atoms, 4 k-points) to 2.3 min (88 atoms, 2 k-points) on 16 vCPUs (AMD EPYC), summing to 5.1 min.", "Together these used 20 vCPU-hours and 18 s of an H100.", "These runs were for 3 cuts of its faces together."]}}